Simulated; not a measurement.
{"formula": "LiTl2AgF8", "space_group": "P-1", "property": "orbital make-up of the electronic states", "method": {"name": "r²SCAN, with Löwdin's projections of the states", "program": "our DFT code", "known_error": "In our tests on 61 crystals, our DFT code and VASP agreed within 0.05 eV on a centre and 1 point on a share nine times in ten, but another choice of orbitals often changes a share by 10 to 60% of itself, and typically moves a centre by 0.1 eV, or by 0.3 for an early metal's d and 0.7 for a metal's p."}, "notes": ["Our DFT code projects the states on free atoms' orbitals, made orthogonal by Löwdin's method, and our own script averages over energy, so counts and shares are approximate.", "A shell's centre is the mean energy of the middle 80% of its filled states, over all its element's atoms, and its marks are the means around their 10% and 90% points. Its count includes its share of the bonds, so a formally empty shell has one too.", "What a shell has below the lowest energy that is counted, as in the 2s bands of N, O and F, is left out, so its count can be short.", "Energies are from the valence-band top, and states are counted down to −12 eV, or −17 for Tl 6s. A shell may have gaps between its marks, so its centre is a mean and needn't be a level. Weight in a distant band can pull a mark far out, and the centre too.", "The shares of the highest filled and the lowest empty state are means over any states that are degenerate with them. Those within 0.3 eV can differ, since a flatter band nearby can outweigh that state.", "The rest of the states lies in shells that aren't named, such as most elements' outer s, or in no orbital, as between the atoms. Most metals' empty p shells aren't projected on, so their neighbours' counts and shares take in part of that weight.", "These states are calculated without spin–orbit coupling, which would split Tl 6p.", "The remaining notes are on the crystal's structure and ground state.", "r²SCAN puts Cu's and Ag's filled d levels too high, so such a compound's gap is typically 1 to 2 eV too narrow, and can close."], "structure": {"cell": {"a": 4.091, "b": 5.593, "c": 7.231, "alpha": 93.73, "beta": 91.29, "gamma": 91.23}, "sites": [["Li", "1a", 0, 0, 0], ["Tl", "2i", 0.4276, 0.4785, 0.2434], ["Ag", "1b", 0, 0, 0.5], ["F", "2i", 0.077, 0.3635, 0.7457], ["F", "2i", 0.1058, 0.1684, 0.218], ["F", "2i", 0.4002, 0.7306, 0.0162], ["F", "2i", 0.4333, 0.7244, 0.5071]], "relaxed_in": "r²SCAN", "starting_structure": "a calculated one from the Alexandria database"}, "values": {"filled_shells": {"Tl 6s": {"electrons_per_atom": 0.7, "centre_eV": -7.16, "lower_mark_eV": -7.8, "upper_mark_eV": -5.9}, "Tl 6p": {"electrons_per_atom": 0.5, "centre_eV": -5.14, "lower_mark_eV": -5.7, "upper_mark_eV": -4.0}, "Ag 4d": {"electrons_per_atom": 9.9, "centre_eV": -0.81, "lower_mark_eV": -2.5, "upper_mark_eV": -0.2}, "F 2p": {"electrons_per_atom": 5.6, "centre_eV": -4.18, "lower_mark_eV": -6.1, "upper_mark_eV": -3.2}}, "shares_within_0.3_eV_of_the_valence_band_top_percent": {"Ag 4d": 79, "F 2p": 17, "Tl 6s": 1, "the rest": 2}, "shares_within_0.3_eV_of_the_conduction_band_bottom_percent": {"Tl 6s": 41, "F 2p": 22, "Ag 4d": 10, "Tl 6p": 1, "the rest": 25}, "shares_of_the_highest_filled_state_percent": {"Ag 4d": 79, "F 2p": 20, "the rest": 1}, "shares_of_the_lowest_empty_state_percent": {"Tl 6s": 31, "Ag 4d": 28, "F 2p": 19, "the rest": 23}}, "ground_state": {"method": "r²SCAN", "program": "our DFT code", "energy_above_hull_meV_per_atom": 46, "magnetic_order": "none"}, "run_times": {"this_property": ["Our DFT code, r²SCAN single point with density of states (12 atoms, 315 k-points, 1,120-point k-mesh for the density of states): 35 s on 16 vCPUs (Intel Xeon)."]}}